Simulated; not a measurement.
{"material": "Sr(001) on ZrC(001) (rock salt structure)", "family": "metal films on conducting carbides and nitrides", "design": {"metal": "Sr(001)", "substrate": "ZrC(001)"}, "interface": "Sr(001) on ZrC(001) (rock salt structure)", "metal_structure": "fcc", "model": "A clean film on a clean face, at 0 K. It is strained to a common cell with at least six of its atoms to a layer, and never to a smaller one or a multiple of that, even where the two lattices match, so it usually meets the face at many different sites. The work of adhesion is the work to part them, or twice the metal's surface energy if that is less. The contact angle follows from it by the Young–Dupré equation.", "method": "r²SCAN+rVV10 with PAW at 450 eV, in the DFT code. The learned potential PET-MAD searched for the face's reconstruction and the film's placing, and DFT relaxed the lowest that it found, with the ceramic's lower half held and the film's outer layers rigid. There is no dipole correction. Each material's crystal and surface energy, and an insulator's band edges, were calculated once beforehand, and aren't among this design's timed runs.", "check_against_measurements": {"summary": "The work of adhesion was compared with published wetting, mostly read at second hand (Samsonov 1980, Xiao 1996, Nicholas 1998, Frage 2002, and others). Nearly all is of liquid drops, whose works were divided by 0.78, the median ratio of the liquids' measured tensions to the calculated surface energies. Only six pairs on these crystals were scored, too few for a verdict. Changes between Ag, Cu, Co and Ni on TiN were 0.89 J/m² off, against 1.68 for predicting none. The one change of substrate was 2.7 J/m² off, against a single doubtful angle for Co on ZrN, so the least change is supported only for a change of metal. On TiN and TiC, Ag, Cu, Co and Sn came out 0.5 to 1.2 J/m² too high. Pairs that reacted in the laboratory or were disputed were left out, though some are allowed here, such as Co on TiC. The angle was not scored, and the height is unchecked. Those six are all on the rock salt structure. Two that were found later, Cu on Mo₂C and Ag on Ti₂SnC, were missed by 0.1 and 0.2 J/m². The second was calculated to wet fully, so its value is just twice silver's surface energy. The other structures are unchecked, as are films of Sb, Bi and compounds.", "properties": {"work of adhesion": {"bar": "missed, with an error in a change of 1.30 J/m² where at most 0.45 was allowed, on 4 independent changes where 8 were needed", "least_change_taken_as_resolved": "1.5 J/m²"}}}, "work_of_adhesion_J_per_m2": 0.84, "work_to_part_J_per_m2": 1.09, "work_to_part_before_sides_relax_J_per_m2": 1.27, "work_to_part_by_PET_MAD_J_per_m2": 1.14, "contact_angle_degrees": 0, "metal_surface_energy_J_per_m2": 0.42, "ceramic_surface_energy_mean_of_both_faces_J_per_m2": 2.0, "first_layer_above_highest_ceramic_atom_angstrom": 2.66, "first_layer_to_nearest_ceramic_atom": {"Sr–Zr": {"least_angstrom": 3.11, "mean_angstrom": 3.32}, "Sr–C": {"least_angstrom": 2.73, "mean_angstrom": 2.85}}, "area_angstrom2": 143.8, "film_principal_strains": [-0.0116, -0.0116], "angle_as_laid_between_film_shortest_in_plane_bond_and_face_shortest_repeat_degrees": 11.3, "k_mesh": [2, 2, 1], "structure_relaxed_by_PET_MAD": {"cell_angstrom": [[-6.651, 9.977, 0.0], [-9.977, -6.651, 0.0], [0.0, 0.0, 30.152]], "elements": ["Zr", "Zr", "Zr", "Zr", "Zr", "Zr", "Zr", "Zr", "Zr", "Zr", "Zr", "Zr", "Zr", "C", "C", "C", "C", "C", "C", "C", "C", "C", "C", "C", "C", "C", "Zr", "Zr", "Zr", "Zr", "Zr", "Zr", "Zr", "Zr", "Zr", "Zr", "Zr", "Zr", "Zr", "C", "C", "C", "C", "C", "C", "C", "C", "C", "C", "C", "C", "C", "Zr", "Zr", "Zr", "Zr", "Zr", "Zr", "Zr", "Zr", "Zr", "Zr", "Zr", "Zr", "Zr", "C", "C", "C", "C", "C", "C", "C", "C", "C", "C", "C", "C", "C", "Zr", "Zr", "Zr", "Zr", "Zr", "Zr", "Zr", "Zr", "Zr", "Zr", "Zr", "Zr", "Zr", "C", "C", "C", "C", "C", "C", "C", "C", "C", "C", "C", "C", "C", "Sr", "Sr", "Sr", "Sr", "Sr", "Sr", "Sr", "Sr", "Sr", "Sr", "Sr", "Sr", "Sr", "Sr", "Sr", "Sr", "Sr", "Sr", "Sr", "Sr", "Sr", "Sr", "Sr", "Sr", "Sr", "Sr", "Sr", "Sr", "Sr", "Sr", "Sr", "Sr"], "positions_angstrom": [[-11.639, 1.663, 5.564], [-11.639, 4.988, 5.564], [-8.314, -1.663, 5.564], [-8.314, 1.663, 5.564], [-8.314, 4.988, 5.564], [-8.314, 8.314, 5.564], [-4.988, -1.663, 5.564], [-4.988, 1.663, 5.564], [-4.988, 4.988, 5.564], [-14.965, 1.663, 5.564], [-1.663, 1.663, 5.564], [-11.639, -1.663, 5.564], [-8.314, -4.988, 5.564], [-13.302, -0.001, 5.5], [-13.302, 3.324, 5.5], [-9.976, -3.326, 5.5], [-9.976, -0.001, 5.5], [-9.976, 3.324, 5.5], [-9.976, 6.65, 5.5], [-6.651, -3.326, 5.5], [-6.651, -0.001, 5.5], [-6.651, 3.324, 5.5], [-6.651, 6.65, 5.5], [-3.325, -0.001, 5.5], [-3.325, 3.324, 5.5], [-6.651, 9.976, 5.5], [-13.302, -0.0, 7.834], [-13.302, 3.326, 7.834], [-9.977, -3.326, 7.834], [-9.977, -0.0, 7.834], [-9.977, 3.326, 7.834], [-9.977, 6.651, 7.834], [-6.651, -3.326, 7.834], [-6.651, -0.0, 7.834], [-6.651, 3.326, 7.834], [-6.651, 6.651, 7.834], [-3.326, -0.0, 7.834], [-3.326, 3.326, 7.834], [0.0, 0.0, 7.834], [-11.639, 1.663, 7.834], [-11.639, 4.988, 7.834], [-8.314, -1.663, 7.834], [-8.314, 1.663, 7.834], [-8.314, 4.988, 7.834], [-8.314, 8.314, 7.834], [-4.988, -1.663, 7.834], [-4.988, 1.663, 7.834], [-4.988, 4.988, 7.834], [-14.965, 1.663, 7.834], [-1.663, 1.663, 7.834], [-11.639, -1.663, 7.834], [-8.314, -4.988, 7.834], [-11.629, 1.648, 10.164], [-11.622, 4.973, 10.12], [-8.331, -1.676, 10.14], [-8.314, 1.661, 10.153], [-8.294, 4.998, 10.142], [-8.302, 8.33, 10.138], [-4.996, -1.652, 10.11], [-4.998, 1.68, 10.155], [-4.979, 4.998, 10.181], [-14.949, 1.658, 10.164], [-1.673, 1.671, 10.158], [-11.647, -1.668, 10.182], [-8.317, -5.001, 10.142], [-13.295, -0.001, 10.252], [-13.289, 3.312, 10.21], [-9.982, -3.339, 10.225], [-9.975, -0.014, 10.232], [-9.96, 3.321, 10.201], [-9.966, 6.656, 10.158], [-6.653, -3.339, 10.159], [-6.665, -0.005, 10.189], [-6.652, 3.332, 10.227], [-6.643, 6.659, 10.228], [-3.335, 0.012, 10.194], [-3.332, 3.322, 10.248], [0.003, 0.001, 10.211], [-13.278, 0.013, 12.498], [-13.249, 3.352, 12.409], [-9.957, -3.371, 12.439], [-9.941, -0.027, 12.448], [-9.949, 3.355, 12.398], [-9.995, 6.688, 12.32], [-6.607, -3.355, 12.319], [-6.664, -0.053, 12.374], [-6.676, 3.34, 12.439], [-6.67, 6.696, 12.446], [-3.378, -0.022, 12.382], [-3.352, 3.304, 12.487], [-6.65, 9.979, 12.412], [-11.594, 1.673, 12.654], [-11.6, 5.002, 12.505], [-8.296, -1.721, 12.621], [-8.306, 1.652, 12.618], [-8.324, 5.036, 12.631], [-8.338, 8.345, 12.563], [-5.006, -1.674, 12.471], [-5.038, 1.646, 12.643], [-4.996, 5.005, 12.654], [-14.952, 1.687, 12.662], [-1.682, 1.642, 12.662], [-11.637, -1.682, 12.655], [-8.282, -5.003, 12.583], [-14.124, 7.117, 15.226], [-9.374, 5.842, 15.225], [-18.633, 3.905, 15.264], [-14.753, 2.602, 15.291], [-10.676, 1.865, 15.288], [-12.868, 11.275, 15.25], [-15.321, -1.435, 15.324], [-18.062, 7.936, 15.327], [-15.471, 9.479, 18.492], [-11.305, 8.632, 18.39], [-20.451, 6.132, 18.547], [-16.297, 5.323, 18.506], [-12.158, 4.496, 18.422], [-7.985, 3.63, 18.508], [-17.143, 1.144, 18.489], [-12.984, 0.333, 18.562], [-13.797, 6.962, 21.62], [-9.64, 6.13, 21.62], [-18.785, 3.636, 21.62], [-14.628, 2.805, 21.62], [-10.471, 1.973, 21.62], [-12.965, 11.118, 21.62], [-15.46, -1.352, 21.62], [-17.954, 7.793, 21.62], [-15.46, 9.456, 24.652], [-11.303, 8.624, 24.652], [-20.448, 6.13, 24.652], [-16.291, 5.299, 24.652], [-12.134, 4.467, 24.652], [-7.977, 3.636, 24.652], [-17.122, 1.142, 24.652], [-12.965, 0.31, 24.652]]}, "structure_relaxed_by_DFT": {"cell_angstrom": [[-6.651, 9.977, 0.0], [-9.977, -6.651, 0.0], [0.0, 0.0, 30.152]], "elements": ["Zr", "Zr", "Zr", "Zr", "Zr", "Zr", "Zr", "Zr", "Zr", "Zr", "Zr", "Zr", "Zr", "C", "C", "C", "C", "C", "C", "C", "C", "C", "C", "C", "C", "C", "Zr", "Zr", "Zr", "Zr", "Zr", "Zr", "Zr", "Zr", "Zr", "Zr", "Zr", "Zr", "Zr", "C", "C", "C", "C", "C", "C", "C", "C", "C", "C", "C", "C", "C", "Zr", "Zr", "Zr", "Zr", "Zr", "Zr", "Zr", "Zr", "Zr", "Zr", "Zr", "Zr", "Zr", "C", "C", "C", "C", "C", "C", "C", "C", "C", "C", "C", "C", "C", "Zr", "Zr", "Zr", "Zr", "Zr", "Zr", "Zr", "Zr", "Zr", "Zr", "Zr", "Zr", "Zr", "C", "C", "C", "C", "C", "C", "C", "C", "C", "C", "C", "C", "C", "Sr", "Sr", "Sr", "Sr", "Sr", "Sr", "Sr", "Sr", "Sr", "Sr", "Sr", "Sr", "Sr", "Sr", "Sr", "Sr", "Sr", "Sr", "Sr", "Sr", "Sr", "Sr", "Sr", "Sr", "Sr", "Sr", "Sr", "Sr", "Sr", "Sr", "Sr", "Sr"], "positions_angstrom": [[-11.639, 1.663, 5.564], [-11.639, 4.988, 5.564], [-8.314, -1.663, 5.564], [-8.314, 1.663, 5.564], [-8.314, 4.988, 5.564], [-8.314, 8.314, 5.564], [-4.988, -1.663, 5.564], [-4.988, 1.663, 5.564], [-4.988, 4.988, 5.564], [-14.965, 1.663, 5.564], [-1.663, 1.663, 5.564], [-11.639, -1.663, 5.564], [-8.314, -4.988, 5.564], [-13.302, -0.001, 5.5], [-13.302, 3.324, 5.5], [-9.976, -3.326, 5.5], [-9.976, -0.001, 5.5], [-9.976, 3.324, 5.5], [-9.976, 6.65, 5.5], [-6.651, -3.326, 5.5], [-6.651, -0.001, 5.5], [-6.651, 3.324, 5.5], [-6.651, 6.65, 5.5], [-3.325, -0.001, 5.5], [-3.325, 3.324, 5.5], [-6.651, 9.976, 5.5], [-13.302, 0.0, 7.834], [-13.302, 3.326, 7.834], [-9.977, -3.326, 7.834], [-9.977, 0.0, 7.834], [-9.977, 3.326, 7.834], [-9.977, 6.651, 7.834], [-6.651, -3.326, 7.834], [-6.651, 0.0, 7.834], [-6.651, 3.326, 7.834], [-6.651, 6.651, 7.834], [-3.326, 0.0, 7.834], [-3.326, 3.326, 7.834], [0.0, 0.0, 7.834], [-11.639, 1.663, 7.834], [-11.639, 4.988, 7.834], [-8.314, -1.663, 7.834], [-8.314, 1.663, 7.834], [-8.314, 4.988, 7.834], [-8.314, 8.314, 7.834], [-4.988, -1.663, 7.834], [-4.988, 1.663, 7.834], [-4.988, 4.988, 7.834], [-14.965, 1.663, 7.834], [-1.663, 1.663, 7.834], [-11.639, -1.663, 7.834], [-8.314, -4.988, 7.834], [-11.634, 1.649, 10.164], [-11.631, 4.978, 10.121], [-8.328, -1.673, 10.141], [-8.316, 1.661, 10.157], [-8.302, 4.997, 10.145], [-8.307, 8.321, 10.14], [-4.996, -1.656, 10.116], [-4.997, 1.676, 10.156], [-4.984, 4.997, 10.187], [-14.952, 1.658, 10.166], [-1.676, 1.668, 10.162], [-11.648, -1.67, 10.185], [-8.318, -4.997, 10.142], [-13.295, 0.001, 10.248], [-13.289, 3.317, 10.201], [-9.983, -3.338, 10.218], [-9.977, -0.013, 10.224], [-9.965, 3.326, 10.194], [-9.973, 6.66, 10.158], [-6.652, -3.336, 10.155], [-6.664, -0.004, 10.185], [-6.654, 3.335, 10.222], [-6.646, 6.663, 10.223], [-3.339, 0.008, 10.189], [-3.336, 3.324, 10.244], [0.0, 0.001, 10.203], [-13.283, 0.015, 12.513], [-13.259, 3.351, 12.41], [-9.964, -3.366, 12.448], [-9.946, -0.027, 12.453], [-9.959, 3.352, 12.397], [-10.0, 6.68, 12.327], [-6.624, -3.348, 12.321], [-6.667, -0.037, 12.38], [-6.683, 3.341, 12.448], [-6.669, 6.692, 12.458], [-3.371, -0.023, 12.385], [-3.353, 3.303, 12.502], [-6.653, 9.98, 12.409], [-11.593, 1.679, 12.646], [-11.605, 5.006, 12.511], [-8.296, -1.723, 12.611], [-8.313, 1.654, 12.583], [-8.332, 5.041, 12.622], [-8.348, 8.345, 12.562], [-5.013, -1.676, 12.49], [-5.044, 1.638, 12.64], [-5.003, 5.004, 12.64], [-14.956, 1.692, 12.647], [-1.683, 1.636, 12.639], [-11.633, -1.686, 12.644], [-8.278, -5.005, 12.57], [-14.117, 7.155, 15.264], [-9.295, 5.85, 15.258], [-18.618, 3.941, 15.283], [-14.764, 2.568, 15.304], [-10.686, 1.878, 15.314], [-12.83, 11.3, 15.304], [-15.26, -1.462, 15.35], [-18.069, 7.985, 15.353], [-15.46, 9.48, 18.516], [-11.3, 8.627, 18.422], [-20.434, 6.128, 18.553], [-16.285, 5.321, 18.517], [-12.143, 4.49, 18.45], [-7.973, 3.622, 18.526], [-17.138, 1.137, 18.508], [-12.982, 0.333, 18.564], [-13.804, 6.965, 21.627], [-9.647, 6.134, 21.627], [-18.792, 3.64, 21.627], [-14.635, 2.808, 21.627], [-10.478, 1.977, 21.627], [-12.972, 11.122, 21.627], [-15.466, -1.348, 21.627], [-17.961, 7.797, 21.627], [-15.467, 9.46, 24.66], [-11.31, 8.628, 24.66], [-20.455, 6.134, 24.66], [-16.298, 5.303, 24.66], [-12.141, 4.471, 24.66], [-7.984, 3.64, 24.66], [-17.129, 1.146, 24.66], [-12.972, 0.314, 24.66]]}, "work_of_adhesion_is_capped": "The calculated work to part is larger than the metal's own work of cohesion, so the work of adhesion is the latter. The work to part is the interface's, and a margin of under about 0.1 J/m² doesn't settle which would break first.", "run_times": ["search of a film's placings with PET-MAD (136 atoms): 99 s on 16 vCPUs (Intel Xeon).", "r²SCAN+rVV10 relaxation of a slab, 5 runs (32 to 136 atoms): 61 to 220 s each on 16 vCPUs (AMD EPYC, Intel Xeon)."]}